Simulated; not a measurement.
{"property": "XPS core-level shifts at a defect", "host": "diamond", "formula": "C", "space_group": "Fd-3m", "defect": "Al on a site of C next to N on a site of C", "symbol": "Al_C–N_C(-2)", "charge": -2, "series": ["Core-level shifts of N in diamond", "Core-level shifts of Al in diamond", "Core-level shifts of the host's atoms around a guest on a site of C next to N on a site of C in diamond"], "method": "Every value is calculated by DFT, and not measured, in the plane-wave PAW program VASP 6.6.1. The cell has 216 sites, on a lattice from r²SCAN in our DFT code, with one mean-value k-point, a cutoff of 410 eV and the PAW files Al_GW, C and N. The start is the lowest state of this charge in an earlier search of many sites, shapes and spins, in r²SCAN and HSE06. Its relaxation is in the meta-GGA r²SCAN, as a closed shell. That state's bonds, charges and core levels are used to choose at most three atoms, within 5.5 Å of the defect. On that structure, r²SCAN, the screened hybrid HSE06 and the GGA PBEsol give each one's binding energy as the difference of two total energies (ΔSCF), without and with a whole core hole. Its electron leaves the cell, the valence electrons relax, and the atoms and the other core electrons are held. The hole has no spin, and there is no spin–orbit coupling. Such an energy holds a constant of the PAW file, so only its shift is given, from a reference in the same supercell. Our own code aligns each cell with the perfect one by its far atoms' core levels, and takes out the potential of a charged defect's images, as Kumagai and Oba's point charges (Phys. Rev. B 89, 195205) in the crystal's calculated static permittivity. The warm-ups start from neutral atoms' density, which in a charged cell draws a harmless warning from VASP's mixer (BRMIX).", "definitions": "A positive shift is to a higher binding energy. It's that between two peaks of one sample, with one Fermi level, in the limit of few defects. A defect that moves the Fermi level also moves all the peaks together, which isn't counted. A charged defect's own potential is counted, with no screening by free carriers or by a nearby defect of the other sign. The initial-state part is from the Kohn–Sham core level in the ground state, and the screening part is the rest, which is negative where the electrons screen the hole better than at the reference. The final state is the one that an SCF with a closed shell reached, and there are no satellites, widths or intensities. Few atoms lie beside a dilute defect, so a shift doesn't show that its peak could be seen. A small v is a vacancy.", "lab_check": "This method missed its lab check, whose mark was a mean miss of 25%. On 36 shifts of a host's atom with one or two known bonds changed, r²SCAN's mean miss was 0.63 eV, or 56% of the measured shifts' mean size (59% in HSE06 and 52% in PBEsol). Of the 34 that were measured at 0.3 eV or more, it gave 33 the right sign and 1 almost no shift, but it gave the smaller shift of Si–H in silicon the wrong sign. All are lines of O, C, Si, Ge or As, so no metal's line was checked, and none was measured at a lone defect in a bulk crystal. They are of the same bond at a surface, at an interface or in a film, where its strain, screening and charge differ. Our shift was too large in 13 of the 14 where our defect was charged (mostly O–H), and too small in 15 of the 22 where it was neutral. On 6 shifts between two forms of a guest, mostly in heavily doped or implanted samples, r²SCAN's mean miss was 2.55 eV (89%), with every sign right. Most of that miss is from two shifts in SiO₂ between forms of opposite charge, which it made about 2.5 times too large.", "known_error": "In our tests in r²SCAN, a cell about twice as large moved 35 shifts at 16 charged defects by a mean 0.02 eV (1.5% of their mean size) and at most 0.08, and 12 shifts at 6 neutral ones by a mean 0.04 eV (6%) and at most 0.15, at a deep defect in silicon. A cutoff of 600 eV with harder PAW files for the light elements moved 20 shifts by a mean 0.01 eV (0.7%). Like atoms' core levels in the perfect cells differ by up to 0.04 eV, and mostly by under 0.01, so a shift of under 0.1 eV means little. Searching 61 defects again, with three times the random moves, found a lower state at 7 of their 183 stable charges (4%).", "notes": ["With one k-point, atoms that should be alike beside a deep defect in silicon can differ in their places and shifts, and the most shifted of them is the one given. This host has shown the same error.", "In our tests on a few gas molecules, the frozen core of this PAW file for Al put two Al 2p shifts a mean 0.15 eV (12%) off all-electron ΔSCF's in PySCF."], "lines": [{"line": "N 1s", "atom": "N1", "which": "the defect's own N", "neighbours_in_r²SCAN": "2 C at 1.36 Å and 1 Al at 1.68 Å", "against": "the line of N_C(+1) in the same crystal", "shift_eV": {"r²SCAN": -8.2, "HSE06": -8.56, "PBEsol": -8.06}, "agreement_between_methods": "The three methods agree on the sign. They span 0.50 eV, or 6% of their mean size.", "parts_in_r²SCAN_eV": {"initial_state": -8.89, "screening": 0.69}, "alignment_and_images_included_in_r²SCAN_eV": -1.82, "reference_sites_in_r²SCAN": [{"neighbours": "4 C at 1.56 Å"}]}, {"line": "Al 2p", "atom": "Al2", "which": "the defect's own Al", "neighbours_in_r²SCAN": "1 N at 1.68 Å and 3 C at 1.78 to 1.87 Å", "against": "the line of Al_C(-1) in the same crystal", "shift_eV": {"r²SCAN": -0.43, "HSE06": -0.47, "PBEsol": -0.46}, "agreement_between_methods": "The three methods agree on the sign. They span 0.04 eV, or 9% of their mean size.", "parts_in_r²SCAN_eV": {"initial_state": -0.45, "screening": 0.02}, "alignment_and_images_included_in_r²SCAN_eV": -0.61, "reference_sites_in_r²SCAN": [{"neighbours": "4 C at 1.77 Å"}]}, {"line": "C 1s", "atom": "C7", "which": "the C whose bonds the defect changes most, or one of several such, which is on or near a site of its own, 1.9 Å from the nearest part of the defect", "neighbours_in_r²SCAN": "3 C at 1.51 to 1.52 Å and 1 Al at 1.87 Å", "against": "the line of C in the perfect crystal", "shift_eV": {"r²SCAN": -3.83, "HSE06": -3.92, "PBEsol": -3.74}, "agreement_between_methods": "The three methods agree on the sign. They span 0.18 eV, or 5% of their mean size.", "parts_in_r²SCAN_eV": {"initial_state": -3.94, "screening": 0.11}, "alignment_and_images_included_in_r²SCAN_eV": -1.15, "reference_sites_in_r²SCAN": [{"neighbours": "4 C at 1.54 Å"}]}], "structure_in_r²SCAN": {"shape": "One N lies 0.53 Å from a 4-fold site of C, with 2 C at 1.36 Å and 1 Al at 1.68 Å. One Al lies on a 4-fold site of C, with 1 N at 1.68 Å and 3 C at 1.78 to 1.87 Å. Those two atoms are 1.68 Å apart.", "largest_force_eV_per_Å": 0.03, "triplet_above_the_closed_shell_at_this_structure_and_k_point_eV": 1.67, "nearest_and_most_shifted_atoms": {"columns": "atom, x, y and z (Å from the defect's middle), and initial-state shift (eV; Al 2p, C 1s and N 1s) from its own site in the perfect crystal, or for one of the defect's own atoms from its reference", "rows": ["N1 0.334 -0.334 -0.692 -8.89", "Al2 -0.334 0.334 0.693 -0.45", "C3 -0.514 -1.255 -1.225 -1.04", "C4 1.256 0.514 -1.225 -1.04", "C5 -1.505 -0.519 1.733 -3.89", "C6 0.519 1.506 1.733 -3.89", "C7 -1.471 1.472 -0.259 -3.94", "C8 1.352 -1.352 0.933 -4.49", "C9 -1.450 -0.379 -2.030 -1.63", "C10 0.380 1.450 -2.030 -1.63", "C11 0.371 -2.186 -2.011 -1.48", "C12 2.187 -0.371 -2.011 -1.48", "C13 -0.534 -1.321 2.559 -1.71", "C14 1.321 0.535 2.559 -1.71", "C15 -0.528 0.528 -2.890 -1.31", "C16 -1.379 -2.141 -0.174 -1.28", "C17 2.182 -0.403 1.672 -1.94", "C18 0.403 -2.182 1.672 -1.94"]}, "references": {"Al_C(-1)": "One Al lies on a 4-fold site of C, with 4 C at 1.77 Å.", "N_C(+1)": "One N lies on a 4-fold site of C, with 4 C at 1.56 Å."}, "primitive_cell_Å": ["0.0000 1.7799 -1.7799", "-1.7799 -1.7799 0.0000", "0.0000 1.7799 1.7799"], "supercell_matrix": [[-3, 0, 3], [-3, 0, -3], [-3, -6, -3]], "nearest_image_Å": 10.7}, "run_times": ["r²SCAN relaxation in VASP, with core levels and a triplet's single point, 3 runs (216 atoms): 276 to 423 s each on 16 vCPUs (AMD EPYC, Intel Xeon).", "r²SCAN relaxation of the perfect cell in VASP, with core levels and Bader charges (216 atoms): 156 s on 16 vCPUs (AMD EPYC).", "r²SCAN single point in VASP, and its Bader charges in critic2 (216 atoms): 141 s on 16 vCPUs (AMD EPYC).", "r²SCAN single points without a core hole and with each, in VASP, from a semilocal warm-up, 4 runs (216 atoms): 201 to 380 s each on 16 vCPUs (AMD EPYC, Intel Xeon).", "HSE06 single point without a core hole, in VASP, from a semilocal warm-up, 4 runs (216 atoms): 345 to 397 s each on 16 vCPUs (AMD EPYC).", "HSE06 single point with a core hole, in VASP, from a semilocal warm-up, 6 runs (216 atoms): 316 to 425 s each on 16 vCPUs (AMD EPYC, Intel Xeon).", "PBEsol single points without a core hole and with each, in VASP, from a semilocal warm-up, 4 runs (216 atoms): 115 to 272 s each on 16 vCPUs (AMD EPYC, Intel Xeon).", "PBEsol single point without a core hole, in VASP, from a semilocal warm-up (216 atoms): 80 s on 16 vCPUs (AMD EPYC)."]}